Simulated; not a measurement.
{"formula": "TiPtZn", "space_group": "Cmcm", "property": "optical response and colour of a metal", "method": {"name": "r²SCAN", "program": "dft", "known_error": "In our tests on 21 metals, its reflectance near 633 nm missed the measured one by 4 percentage points in the median, but by 19 to 28 in copper, TiN and AuAl₂, and in an earlier test by 38 in VN."}, "notes": ["The spectrum is that of independent particles, without local fields or spin–orbit coupling. The free electrons' damping isn't calculated, but taken as 0.1 eV. The transitions between bands are smeared by 0.1 eV, and their lifetimes, which would smooth peaks and dips, are left out.", "A reflectance is a flat surface's at normal incidence, and the colour is that of its mirror reflection in daylight. They and ε are means over polarisations. The film is free-standing and has that mean ε, and the sunlight is AM1.5G. The sphere is far smaller than the wavelength, and a value for a range is a mean over photon energy.", "The lowest plasmon is taken as the first energy at which ε₁ rises through zero with an ε₂ under 2, or under 5 if that zero is sharp. The strongest peak of energy loss can lie far higher. Over 8 eV ε₁ often grazes zero, so the plasmon can be many eV wide, and another zero could have counted. Its energy hasn't been tested against measurement."], "caution": "The crystal's structure or ground state is in some doubt; see the notes after the results.", "values": {"unscreened_plasma_energy_of_free_electrons_eV": 3.32, "least_unscreened_plasma_energy_over_polarisations_eV": 3.18, "polarisation_of_plasmon_and_onset": "none, as they are those of the mean ε", "lowest_plasmon_eV": 13.4, "interband_onset_eV": null, "reflectance_percent": {"450 nm": 49, "550 nm": 54, "633 nm": 54, "650 nm": 54}, "permittivity_at_633_nm": {"ε1": 0.98, "ε2": 23}, "interband_ε2": {"0.5 eV": 46, "0.75 eV": 51, "1 eV": 35, "1.25 eV": 30, "1.5 eV": 31, "2 eV": 23, "3 eV": 12, "5 eV": 13}, "colour_CIELAB": {"L*": 78, "a*": -1, "b*": 5, "C*": 5}, "sunlight_absorbed_by_an_opaque_piece_percent": 44, "daylight_through_a_10_nm_film_percent": 23, "width_of_hyperbolic_range_eV": 0.0, "absorption_of_a_small_sphere_in_water_um2_per_um3": {"400 to 700 nm": 15, "700 to 1350 nm": 4.5}, "mean_interband_ε2_from_800_to_2500_nm": 39}, "structure": {"cell": {"a": 4.282, "b": 8.357, "c": 5.146}, "sites": [["Ti", "4c", 0, 0.298, 0.25], ["Pt", "4c", 0, 0.6169, 0.25], ["Zn", "4a", 0, 0, 0]], "relaxed_in": "r²SCAN", "starting_structure": "a guess, made by putting other elements into another crystal's structure, and relaxing or resizing it with learned potentials"}, "ground_state": {"method": "r²SCAN", "program": "dft", "energy_above_hull_meV_per_atom": 0, "magnetic_order": "none"}, "notes_on_the_results": {"notes": ["The free electrons' plasma energy is 3.32 eV (3.2 along a, 3.5 along b and 3.3 along c). The mean ε₁ first rises through zero at 0.46 eV, but with an ε₂ of 57 that is too damped to count as a plasmon. The lowest zero that is sharp, or has little loss, is the plasmon at 13.40 eV.", "Up to 8 eV, the mean ε₂ of the transitions between bands has a local peak of 53 at 0.7 eV. It is already over 1 at 0.3 eV, the lowest energy that is looked at, so no onset is given. A clear window, in which it stays under 1 just above the plasmon, is looked for only where the plasmon lies under 5 eV.", "At 633 nm, by axis, ε is 0.85 + 21i along a, −1.2 + 32i along b and 3.3 + 17i along c. Depending on the polarisation, it reflects 54% along a, 62% along b and 48% along c, a contrast of 14 points.", "The absorption of a small sphere of it in water has no strong, clear peak between 0.5 and 5 eV, but rises to 39 μm² per μm³ by 5 eV. The sphere's plasmon needs ε₁ near −3.5 and a small ε₂.", "From 1.93 eV to 3.23 eV, ε₁ is negative for one polarisation and positive for another, and that is the widest of several such stretches. But to count as hyperbolic it has to be larger in size than ε₂ in both, and no such range is 0.05 eV wide. Within that stretch it comes nearest at 2.36 eV, where ε is 1.2 + 17i along a, −8.3 + 17i along b and 5.0 + 18i along c.", "The remaining notes are on the crystal's structure and ground state.", "Learned potentials relaxed some other structures of this formula and put them higher, and DFT didn't calculate them, so one may still be lower."]}, "run_times": {"this_property": ["r²SCAN single point with independent-particle optics (6 atoms, 672 k-points, 336-point k-mesh for the optics, 92 bands, k·p interpolation between the k-points): 65 s on 4 vCPUs (AMD EPYC)."]}}